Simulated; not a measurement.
{"formula": "La2SiO5", "space_group": "C2/c", "property": "shifts of the vibrations at Γ with pressure", "method": {"name": "harmonic modes at Γ, from force constants by perturbation theory in r²SCAN, in cells with 2% less and more volume, with the shape and atoms relaxed", "program": "The DFT code, with our own scripts for the modes and their slopes", "known_error": "In our tests on 14 insulators without moments, half of 62 measured slopes, all under 10 cm⁻¹ per GPa, were met within 0.4, and nine in ten within 1.1."}, "notes": ["A Grüneisen parameter is −d ln ν/d ln V, and a slope is that times the frequency over the bulk modulus, both at zero pressure and 0 K.", "Under 50 cm⁻¹ neither a Grüneisen parameter nor a slope counts as a value, since a small error in the forces can change them much.", "In our tests, two codes' Grüneisen parameters differed by up to 0.15 for lines above 170 cm⁻¹, and mostly by up to 0.4 for those from 90 to 150, and none under 90 was compared. For a line near 90 cm⁻¹ that pressure softens fast, they were −5.9 and −4.4.", "Polar modes are taken at their transverse frequencies.", "The cell's angles change too, so the axes' changes needn't add up to the volume's.", "The remaining notes are on the crystal's structure and ground state.", "The gap in r²SCAN is typically 20 to 30% too narrow, by our tests."], "caution": "The crystal's structure or ground state is in some doubt; see the notes after the results.", "structure": {"cell": {"a": 14.846, "b": 7.052, "c": 11.072, "beta": 121.6}, "sites": [["La", "8f", 0.0369, 0.2495, 0.4628], ["La", "8f", 0.1461, 0.1235, 0.8313], ["Si", "8f", 0.1787, 0.4153, 0.3126], ["O", "8f", 0.0167, 0.0891, 0.8947], ["O", "8f", 0.0964, 0.5143, 0.1589], ["O", "8f", 0.118, 0.2203, 0.3124], ["O", "8f", 0.1913, 0.4448, 0.9386], ["O", "8f", 0.2067, 0.13, 0.6649]], "relaxed_in": "r²SCAN", "starting_structure": "a calculated one from the Alexandria database"}, "values": {"highest_mode_slope_cm-1_per_GPa": 9.2, "highest_mode_gruneisen_parameter": 0.69, "least_gruneisen_parameter_of_modes_from_50_cm-1": null, "modes": [{"frequency_cm-1": 25, "symmetry": "Bu", "allowed_in": "infrared", "gruneisen_parameter": null, "slope_cm-1_per_GPa": null, "kinetic_energy_and_motion": "La 69%, O 28%"}, {"frequency_cm-1": 65, "symmetry": "Bg", "allowed_in": "Raman", "gruneisen_parameter": 4.1, "slope_cm-1_per_GPa": 3.7, "kinetic_energy_and_motion": "La 88%"}, {"frequency_cm-1": 68, "symmetry": "Au", "allowed_in": "infrared", "gruneisen_parameter": null, "slope_cm-1_per_GPa": null, "kinetic_energy_and_motion": "La 79%, O 20%"}, {"frequency_cm-1": 72, "symmetry": "Ag", "allowed_in": "Raman", "gruneisen_parameter": null, "slope_cm-1_per_GPa": null, "kinetic_energy_and_motion": "La 81%, O 16%"}, {"frequency_cm-1": 75, "symmetry": "Bg", "allowed_in": "Raman", "gruneisen_parameter": 3.3, "slope_cm-1_per_GPa": 3.5, "kinetic_energy_and_motion": "La 79%, O 19%"}, {"frequency_cm-1": 84, "symmetry": "Au", "allowed_in": "infrared", "gruneisen_parameter": 2.0, "slope_cm-1_per_GPa": 2.3, "kinetic_energy_and_motion": "La 85%"}, {"frequency_cm-1": 85, "symmetry": "Bu", "allowed_in": "infrared", "gruneisen_parameter": 1.8, "slope_cm-1_per_GPa": 2.1, "kinetic_energy_and_motion": "La 91%"}, {"frequency_cm-1": 93, "symmetry": "Ag", "allowed_in": "Raman", "gruneisen_parameter": null, "slope_cm-1_per_GPa": null, "kinetic_energy_and_motion": "La 69%, O 24%"}, {"frequency_cm-1": 107, "symmetry": "Bg", "allowed_in": "Raman", "gruneisen_parameter": -0.5, "slope_cm-1_per_GPa": -0.7, "kinetic_energy_and_motion": "La 76%, O 24%"}, {"frequency_cm-1": 110, "symmetry": "Ag", "allowed_in": "Raman", "gruneisen_parameter": 1.4, "slope_cm-1_per_GPa": 2.2, "kinetic_energy_and_motion": "O 46%, La 42%"}, {"frequency_cm-1": 113, "symmetry": "Au", "allowed_in": "infrared", "gruneisen_parameter": 1.3, "slope_cm-1_per_GPa": 2.0, "kinetic_energy_and_motion": "La 88%"}, {"frequency_cm-1": 116, "symmetry": "Bu", "allowed_in": "infrared", "gruneisen_parameter": 1.1, "slope_cm-1_per_GPa": 1.8, "kinetic_energy_and_motion": "La 55%, O 42%"}, {"frequency_cm-1": 125, "symmetry": "Bg", "allowed_in": "Raman", "gruneisen_parameter": 0.3, "slope_cm-1_per_GPa": 0.5, "kinetic_energy_and_motion": "La 60%, O 30%"}, {"frequency_cm-1": 132, "symmetry": "Bu", "allowed_in": "infrared", "gruneisen_parameter": 0.9, "slope_cm-1_per_GPa": 1.6, "kinetic_energy_and_motion": "O 47%, La 44%"}, {"frequency_cm-1": 132, "symmetry": "Ag", "allowed_in": "Raman", "gruneisen_parameter": 1.1, "slope_cm-1_per_GPa": 2.1, "kinetic_energy_and_motion": "La 83%"}, {"frequency_cm-1": 135, "symmetry": "Bg", "allowed_in": "Raman", "gruneisen_parameter": 1.0, "slope_cm-1_per_GPa": 1.9, "kinetic_energy_and_motion": "La 53%, O 43%"}, {"frequency_cm-1": 140, "symmetry": "Ag", "allowed_in": "Raman", "gruneisen_parameter": 1.0, "slope_cm-1_per_GPa": 2.0, "kinetic_energy_and_motion": "La 90%"}, {"frequency_cm-1": 143, "symmetry": "Au", "allowed_in": "infrared", "gruneisen_parameter": null, "slope_cm-1_per_GPa": null, "kinetic_energy_and_motion": "O 48%, La 41%"}, {"frequency_cm-1": 148, "symmetry": "Bg", "allowed_in": "Raman", "gruneisen_parameter": 0.5, "slope_cm-1_per_GPa": 0.9, "kinetic_energy_and_motion": "La 84%"}, {"frequency_cm-1": 148, "symmetry": "Ag", "allowed_in": "Raman", "gruneisen_parameter": 0.8, "slope_cm-1_per_GPa": 1.6, "kinetic_energy_and_motion": "La 67%, O 27%"}, {"frequency_cm-1": 168, "symmetry": "Bg", "allowed_in": "Raman", "gruneisen_parameter": null, "slope_cm-1_per_GPa": null, "kinetic_energy_and_motion": "O 72%, La 21%"}, {"frequency_cm-1": 169, "symmetry": "Au", "allowed_in": "infrared", "gruneisen_parameter": 1.2, "slope_cm-1_per_GPa": 2.8, "kinetic_energy_and_motion": "La 66%, O 27%"}, {"frequency_cm-1": 174, "symmetry": "Au", "allowed_in": "infrared", "gruneisen_parameter": 1.76, "slope_cm-1_per_GPa": 4.3, "kinetic_energy_and_motion": "O 72%, La 25%"}, {"frequency_cm-1": 175, "symmetry": "Ag", "allowed_in": "Raman", "gruneisen_parameter": 0.45, "slope_cm-1_per_GPa": 1.1, "kinetic_energy_and_motion": "O 69%, La 28%; turns SiO₄ groups"}, {"frequency_cm-1": 176, "symmetry": "Bu", "allowed_in": "infrared", "gruneisen_parameter": 0.64, "slope_cm-1_per_GPa": 1.6, "kinetic_energy_and_motion": "La 64%, O 34%"}, {"frequency_cm-1": 179, "symmetry": "Bu", "allowed_in": "infrared", "gruneisen_parameter": 0.46, "slope_cm-1_per_GPa": 1.2, "kinetic_energy_and_motion": "O 54%, La 39%"}, {"frequency_cm-1": 182, "symmetry": "Bg", "allowed_in": "Raman", "gruneisen_parameter": 2.06, "slope_cm-1_per_GPa": 5.3, "kinetic_energy_and_motion": "O 62%, La 32%"}, {"frequency_cm-1": 185, "symmetry": "Au", "allowed_in": "infrared", "gruneisen_parameter": 2.6, "slope_cm-1_per_GPa": 6.8, "kinetic_energy_and_motion": "O 56%, La 35%"}, {"frequency_cm-1": 190, "symmetry": "Ag", "allowed_in": "Raman", "gruneisen_parameter": 0.87, "slope_cm-1_per_GPa": 2.3, "kinetic_energy_and_motion": "La 50%, O 43%"}, {"frequency_cm-1": 201, "symmetry": "Bu", "allowed_in": "infrared", "gruneisen_parameter": 2.44, "slope_cm-1_per_GPa": 6.9, "kinetic_energy_and_motion": "O 61%, La 21%, Si 17%; shifts SiO₄ groups"}, {"frequency_cm-1": 202, "symmetry": "Au", "allowed_in": "infrared", "gruneisen_parameter": 1.07, "slope_cm-1_per_GPa": 3.0, "kinetic_energy_and_motion": "O 52%, La 32%, Si 16%; shifts SiO₄ groups"}, {"frequency_cm-1": 206, "symmetry": "Bg", "allowed_in": "Raman", "gruneisen_parameter": 1.13, "slope_cm-1_per_GPa": 3.3, "kinetic_energy_and_motion": "La 59%, O 41%"}, {"frequency_cm-1": 208, "symmetry": "Ag", "allowed_in": "Raman", "gruneisen_parameter": 2.18, "slope_cm-1_per_GPa": 6.3, "kinetic_energy_and_motion": "O 73%; stretches La–O"}, {"frequency_cm-1": 210, "symmetry": "Bu", "allowed_in": "infrared", "gruneisen_parameter": 1.54, "slope_cm-1_per_GPa": 4.6, "kinetic_energy_and_motion": "O 73%, La 24%"}, {"frequency_cm-1": 219, "symmetry": "Au", "allowed_in": "infrared", "gruneisen_parameter": 1.26, "slope_cm-1_per_GPa": 3.9, "kinetic_energy_and_motion": "O 45%, La 40%"}, {"frequency_cm-1": 229, "symmetry": "Bg", "allowed_in": "Raman", "gruneisen_parameter": -0.36, "slope_cm-1_per_GPa": -1.2, "kinetic_energy_and_motion": "O 76%, Si 16%; shifts SiO₄ groups"}, {"frequency_cm-1": 229, "symmetry": "Ag", "allowed_in": "Raman", "gruneisen_parameter": 1.27, "slope_cm-1_per_GPa": 4.1, "kinetic_energy_and_motion": "O 48%, La 43%"}, {"frequency_cm-1": 230, "symmetry": "Bu", "allowed_in": "infrared", "gruneisen_parameter": null, "slope_cm-1_per_GPa": null, "kinetic_energy_and_motion": "O 71%, La 16%; stretches La–O"}, {"frequency_cm-1": 234, "symmetry": "Bg", "allowed_in": "Raman", "gruneisen_parameter": 1.78, "slope_cm-1_per_GPa": 5.8, "kinetic_energy_and_motion": "O 65%, Si 27%; shifts SiO₄ groups"}, {"frequency_cm-1": 240, "symmetry": "Bu", "allowed_in": "infrared", "gruneisen_parameter": 0.72, "slope_cm-1_per_GPa": 2.4, "kinetic_energy_and_motion": "O 72%, La 21%; stretches La–O"}, {"frequency_cm-1": 245, "symmetry": "Ag", "allowed_in": "Raman", "gruneisen_parameter": 0.04, "slope_cm-1_per_GPa": 0.1, "kinetic_energy_and_motion": "O 71%, La 16%; stretches La–O"}, {"frequency_cm-1": 247, "symmetry": "Au", "allowed_in": "infrared", "gruneisen_parameter": 0.5, "slope_cm-1_per_GPa": 1.7, "kinetic_energy_and_motion": "O 77%, La 15%; stretches La–O"}, {"frequency_cm-1": 247, "symmetry": "Bg", "allowed_in": "Raman", "gruneisen_parameter": 0.59, "slope_cm-1_per_GPa": 2.1, "kinetic_energy_and_motion": "O 74%, La 16%; stretches La–O"}, {"frequency_cm-1": 260, "symmetry": "Ag", "allowed_in": "Raman", "gruneisen_parameter": 0.5, "slope_cm-1_per_GPa": 1.8, "kinetic_energy_and_motion": "O 83%; turns SiO₄ groups"}, {"frequency_cm-1": 264, "symmetry": "Bu", "allowed_in": "infrared", "gruneisen_parameter": 2.12, "slope_cm-1_per_GPa": 7.9, "kinetic_energy_and_motion": "O 97%; stretches La–O"}, {"frequency_cm-1": 265, "symmetry": "Au", "allowed_in": "infrared", "gruneisen_parameter": -0.28, "slope_cm-1_per_GPa": -1.1, "kinetic_energy_and_motion": "O 88%; turns SiO₄ groups"}, {"frequency_cm-1": 297, "symmetry": "Bg", "allowed_in": "Raman", "gruneisen_parameter": 1.42, "slope_cm-1_per_GPa": 5.9, "kinetic_energy_and_motion": "O 97%; stretches La–O"}, {"frequency_cm-1": 306, "symmetry": "Au", "allowed_in": "infrared", "gruneisen_parameter": 1.09, "slope_cm-1_per_GPa": 4.7, "kinetic_energy_and_motion": "O 97%; stretches La–O"}, {"frequency_cm-1": 307, "symmetry": "Ag", "allowed_in": "Raman", "gruneisen_parameter": 0.97, "slope_cm-1_per_GPa": 4.2, "kinetic_energy_and_motion": "O 97%; stretches La–O"}, {"frequency_cm-1": 325, "symmetry": "Bu", "allowed_in": "infrared", "gruneisen_parameter": 0.49, "slope_cm-1_per_GPa": 2.2, "kinetic_energy_and_motion": "O 97%; stretches La–O"}, {"frequency_cm-1": 329, "symmetry": "Ag", "allowed_in": "Raman", "gruneisen_parameter": 1.38, "slope_cm-1_per_GPa": 6.4, "kinetic_energy_and_motion": "O 99%; stretches La–O"}, {"frequency_cm-1": 333, "symmetry": "Au", "allowed_in": "infrared", "gruneisen_parameter": 0.91, "slope_cm-1_per_GPa": 4.2, "kinetic_energy_and_motion": "O 97%; stretches La–O"}, {"frequency_cm-1": 336, "symmetry": "Bg", "allowed_in": "Raman", "gruneisen_parameter": 0.62, "slope_cm-1_per_GPa": 2.9, "kinetic_energy_and_motion": "O 92%; stretches La–O"}, {"frequency_cm-1": 357, "symmetry": "Bu", "allowed_in": "infrared", "gruneisen_parameter": 0.88, "slope_cm-1_per_GPa": 4.4, "kinetic_energy_and_motion": "O 97%; bends SiO₄ groups"}, {"frequency_cm-1": 366, "symmetry": "Ag", "allowed_in": "Raman", "gruneisen_parameter": 0.34, "slope_cm-1_per_GPa": 1.8, "kinetic_energy_and_motion": "O 98%; bends SiO₄ groups"}, {"frequency_cm-1": 366, "symmetry": "Bg", "allowed_in": "Raman", "gruneisen_parameter": 0.18, "slope_cm-1_per_GPa": 0.9, "kinetic_energy_and_motion": "O 99%; bends SiO₄ groups"}, {"frequency_cm-1": 374, "symmetry": "Au", "allowed_in": "infrared", "gruneisen_parameter": 0.58, "slope_cm-1_per_GPa": 3.0, "kinetic_energy_and_motion": "O 98%; bends SiO₄ groups"}, {"frequency_cm-1": 384, "symmetry": "Ag", "allowed_in": "Raman", "gruneisen_parameter": 0.35, "slope_cm-1_per_GPa": 1.9, "kinetic_energy_and_motion": "O 96%; bends SiO₄ groups"}, {"frequency_cm-1": 395, "symmetry": "Bg", "allowed_in": "Raman", "gruneisen_parameter": 0.57, "slope_cm-1_per_GPa": 3.2, "kinetic_energy_and_motion": "O 88%; stretches La–O"}, {"frequency_cm-1": 421, "symmetry": "Au", "allowed_in": "infrared", "gruneisen_parameter": 0.62, "slope_cm-1_per_GPa": 3.6, "kinetic_energy_and_motion": "O 85%; bends SiO₄ groups"}, {"frequency_cm-1": 425, "symmetry": "Bu", "allowed_in": "infrared", "gruneisen_parameter": 0.54, "slope_cm-1_per_GPa": 3.2, "kinetic_energy_and_motion": "O 91%; bends SiO₄ groups"}, {"frequency_cm-1": 429, "symmetry": "Au", "allowed_in": "infrared", "gruneisen_parameter": 0.56, "slope_cm-1_per_GPa": 3.4, "kinetic_energy_and_motion": "O 89%; stretches La–O"}, {"frequency_cm-1": 445, "symmetry": "Bg", "allowed_in": "Raman", "gruneisen_parameter": 0.81, "slope_cm-1_per_GPa": 5.0, "kinetic_energy_and_motion": "O 97%; stretches La–O"}, {"frequency_cm-1": 449, "symmetry": "Bu", "allowed_in": "infrared", "gruneisen_parameter": 0.15, "slope_cm-1_per_GPa": 1.0, "kinetic_energy_and_motion": "O 93%; stretches La–O"}, {"frequency_cm-1": 457, "symmetry": "Ag", "allowed_in": "Raman", "gruneisen_parameter": 0.56, "slope_cm-1_per_GPa": 3.6, "kinetic_energy_and_motion": "O 92%; stretches La–O"}, {"frequency_cm-1": 492, "symmetry": "Ag", "allowed_in": "Raman", "gruneisen_parameter": 0.13, "slope_cm-1_per_GPa": 0.9, "kinetic_energy_and_motion": "O 72%, Si 27%; bends SiO₄ groups"}, {"frequency_cm-1": 493, "symmetry": "Bu", "allowed_in": "infrared", "gruneisen_parameter": 0.16, "slope_cm-1_per_GPa": 1.1, "kinetic_energy_and_motion": "O 74%, Si 26%; bends SiO₄ groups"}, {"frequency_cm-1": 504, "symmetry": "Au", "allowed_in": "infrared", "gruneisen_parameter": 0.03, "slope_cm-1_per_GPa": 0.2, "kinetic_energy_and_motion": "O 74%, Si 24%; bends SiO₄ groups"}, {"frequency_cm-1": 504, "symmetry": "Bu", "allowed_in": "infrared", "gruneisen_parameter": 0.25, "slope_cm-1_per_GPa": 1.8, "kinetic_energy_and_motion": "O 75%, Si 23%; bends SiO₄ groups"}, {"frequency_cm-1": 507, "symmetry": "Bg", "allowed_in": "Raman", "gruneisen_parameter": 0.24, "slope_cm-1_per_GPa": 1.7, "kinetic_energy_and_motion": "O 73%, Si 27%; bends SiO₄ groups"}, {"frequency_cm-1": 514, "symmetry": "Bg", "allowed_in": "Raman", "gruneisen_parameter": 0.38, "slope_cm-1_per_GPa": 2.8, "kinetic_energy_and_motion": "O 73%, Si 26%; bends SiO₄ groups"}, {"frequency_cm-1": 523, "symmetry": "Ag", "allowed_in": "Raman", "gruneisen_parameter": 0.24, "slope_cm-1_per_GPa": 1.8, "kinetic_energy_and_motion": "O 76%, Si 23%; bends SiO₄ groups"}, {"frequency_cm-1": 526, "symmetry": "Au", "allowed_in": "infrared", "gruneisen_parameter": 0.13, "slope_cm-1_per_GPa": 0.9, "kinetic_energy_and_motion": "O 81%, Si 17%; bends SiO₄ groups"}, {"frequency_cm-1": 528, "symmetry": "Bu", "allowed_in": "infrared", "gruneisen_parameter": 0.17, "slope_cm-1_per_GPa": 1.3, "kinetic_energy_and_motion": "O 74%, Si 25%; bends SiO₄ groups"}, {"frequency_cm-1": 538, "symmetry": "Ag", "allowed_in": "Raman", "gruneisen_parameter": 0.57, "slope_cm-1_per_GPa": 4.3, "kinetic_energy_and_motion": "O 79%, Si 20%; bends SiO₄ groups"}, {"frequency_cm-1": 540, "symmetry": "Bg", "allowed_in": "Raman", "gruneisen_parameter": 0.35, "slope_cm-1_per_GPa": 2.6, "kinetic_energy_and_motion": "O 85%; bends SiO₄ groups"}, {"frequency_cm-1": 542, "symmetry": "Au", "allowed_in": "infrared", "gruneisen_parameter": 0.29, "slope_cm-1_per_GPa": 2.2, "kinetic_energy_and_motion": "O 79%, Si 19%; bends SiO₄ groups"}, {"frequency_cm-1": 841, "symmetry": "Bu", "allowed_in": "infrared", "gruneisen_parameter": 0.35, "slope_cm-1_per_GPa": 4.1, "kinetic_energy_and_motion": "O 91%; stretches Si–O"}, {"frequency_cm-1": 848, "symmetry": "Bg", "allowed_in": "Raman", "gruneisen_parameter": 0.34, "slope_cm-1_per_GPa": 4.1, "kinetic_energy_and_motion": "O 99%; stretches Si–O symmetrically"}, {"frequency_cm-1": 849, "symmetry": "Au", "allowed_in": "infrared", "gruneisen_parameter": 0.37, "slope_cm-1_per_GPa": 4.4, "kinetic_energy_and_motion": "O 91%; stretches Si–O"}, {"frequency_cm-1": 850, "symmetry": "Bu", "allowed_in": "infrared", "gruneisen_parameter": 0.47, "slope_cm-1_per_GPa": 5.7, "kinetic_energy_and_motion": "O 63%, Si 37%; stretches Si–O antisymmetrically"}, {"frequency_cm-1": 852, "symmetry": "Ag", "allowed_in": "Raman", "gruneisen_parameter": 0.25, "slope_cm-1_per_GPa": 3.0, "kinetic_energy_and_motion": "O 96%; stretches Si–O symmetrically"}, {"frequency_cm-1": 863, "symmetry": "Au", "allowed_in": "infrared", "gruneisen_parameter": 0.47, "slope_cm-1_per_GPa": 5.8, "kinetic_energy_and_motion": "O 65%, Si 35%; stretches Si–O antisymmetrically"}, {"frequency_cm-1": 868, "symmetry": "Bg", "allowed_in": "Raman", "gruneisen_parameter": 0.69, "slope_cm-1_per_GPa": 8.4, "kinetic_energy_and_motion": "O 57%, Si 43%; stretches Si–O antisymmetrically"}, {"frequency_cm-1": 869, "symmetry": "Ag", "allowed_in": "Raman", "gruneisen_parameter": 0.63, "slope_cm-1_per_GPa": 7.6, "kinetic_energy_and_motion": "O 59%, Si 41%; stretches Si–O antisymmetrically"}, {"frequency_cm-1": 877, "symmetry": "Bu", "allowed_in": "infrared", "gruneisen_parameter": 0.55, "slope_cm-1_per_GPa": 6.7, "kinetic_energy_and_motion": "O 57%, Si 43%; stretches Si–O antisymmetrically"}, {"frequency_cm-1": 889, "symmetry": "Ag", "allowed_in": "Raman", "gruneisen_parameter": 0.13, "slope_cm-1_per_GPa": 1.6, "kinetic_energy_and_motion": "O 56%, Si 44%; stretches Si–O antisymmetrically"}, {"frequency_cm-1": 889, "symmetry": "Au", "allowed_in": "infrared", "gruneisen_parameter": 0.56, "slope_cm-1_per_GPa": 7.0, "kinetic_energy_and_motion": "O 56%, Si 44%; stretches Si–O antisymmetrically"}, {"frequency_cm-1": 915, "symmetry": "Bg", "allowed_in": "Raman", "gruneisen_parameter": 0.04, "slope_cm-1_per_GPa": 0.5, "kinetic_energy_and_motion": "O 56%, Si 44%; stretches Si–O antisymmetrically"}, {"frequency_cm-1": 926, "symmetry": "Ag", "allowed_in": "Raman", "gruneisen_parameter": 0.82, "slope_cm-1_per_GPa": 10.6, "kinetic_energy_and_motion": "O 57%, Si 43%; stretches Si–O antisymmetrically"}, {"frequency_cm-1": 936, "symmetry": "Au", "allowed_in": "infrared", "gruneisen_parameter": 0.83, "slope_cm-1_per_GPa": 11.0, "kinetic_energy_and_motion": "O 57%, Si 43%; stretches Si–O antisymmetrically"}, {"frequency_cm-1": 944, "symmetry": "Bu", "allowed_in": "infrared", "gruneisen_parameter": 0.82, "slope_cm-1_per_GPa": 10.9, "kinetic_energy_and_motion": "O 58%, Si 42%; stretches Si–O antisymmetrically"}, {"frequency_cm-1": 960, "symmetry": "Bg", "allowed_in": "Raman", "gruneisen_parameter": 0.69, "slope_cm-1_per_GPa": 9.2, "kinetic_energy_and_motion": "O 59%, Si 41%; stretches Si–O antisymmetrically"}], "bulk_modulus_GPa": 71, "percent_change_of_axes_for_1_percent_of_volume": {"a": 0.37, "b": 0.43, "c": 0.31}}, "ground_state": {"method": "r²SCAN", "program": "dft", "energy_above_hull_meV_per_atom": 23, "magnetic_order": "none"}, "notes_on_the_results": {"notes": ["The lines at 25, 68, 72, 93, 143, 168 and 230 cm⁻¹ move too unevenly on the two sides to have a single slope. Squeezing and stretching give Grüneisen parameters of 18.07 and −16.51 at 25 cm⁻¹; −0.72 and −4.93 at 68 cm⁻¹; 5.91 and 3.23 at 72 cm⁻¹; 2.57 and 0.71 at 93 cm⁻¹; 0.79 and −0.50 at 143 cm⁻¹; 1.84 and 0.93 at 168 cm⁻¹; 0.54 and −0.15 at 230 cm⁻¹. Any other figure for such a line is the mean of the two sides', and counts as no value.", "A separate calculation of its harmonic spectrum, by frozen waves, found no imaginary mode at its own wavevectors.", "The remaining notes are on the crystal's structure and ground state.", "The crystal lies 23 meV per atom above another structure of this formula, one from the Materials Project in space group P2_1/c."]}, "run_times": {"this_property": ["r²SCAN relaxation in a fixed cell, 9 runs (32 atoms, 100 k-points): from 29 s (3 steps) to 1.8 min (4 steps) on 16 vCPUs, summing to 7.1 min.", "r²SCAN DFPT Γ-point phonons with their ground state, 3 runs (32 atoms, 24 k-points): 75 to 80 s each on 16 vCPUs (AMD EPYC), summing to 3.9 min.", "Together these used 2.9 vCPU-hours."]}}